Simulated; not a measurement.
{"formula": "CaLaH5", "space_group": "I4_1md", "property": "refractive index and optical absorption", "method": {"name": "r²SCAN by independent particles, moved to HSE06's gap, without excitons, local fields, phonons or spin–orbit coupling", "program": "dft", "known_error": "In our tests on 54 crystals with direct gaps over 1.2 eV, it missed the refractive index measured below the gap by 3% on average, while Abbe numbers were about a quarter too high, and absorption near the edge was often only half the measured."}, "notes": ["r²SCAN misplaces the f levels of La, so the transitions from or to them are unreliable.", "The onsets share the error of HSE06's gap. In our tests on 150 semiconductors to which it gave 1 to 4 eV, HSE06 missed the measured gap by 0.3 eV on average, and was up to about 1 eV too narrow in ionic ones.", "The remaining notes are on the crystal's structure and ground state.", "The gap in r²SCAN is typically 20 to 30% too narrow, by our tests."], "structure": {"cell": {"a": 5.532, "c": 10.886}, "sites": [["Ca", "4a", 0, 0, 0], ["La", "4a", 0, 0, 0.4722], ["H", "4a", 0, 0, 0.2475], ["H", "16c", 0.2201, 0.2465, 0.8618]], "relaxed_in": "r²SCAN", "starting_structure": "a calculated one, made by putting other elements into a structure from the Materials Project or the Crystallography Open Database and relaxing it with the learned potential PET-OMat"}, "values": {"refractive_index_at_long_wavelengths": 2.28, "electronic_permittivity": 5.21, "refractive_index_at_589_nm": 2.45, "birefringence_at_long_wavelengths": 0.015, "birefringence_at_589_nm": 0.002, "abbe_number": null, "onset_of_direct_absorption_at_1_per_μm_eV": 3.04, "onset_above_band_gap_eV": 1.39, "onset_of_direct_absorption_at_10_per_μm_eV": 3.29, "direct_absorption_at_589_nm_per_μm": 0, "efficiency_of_an_ideal_solar_cell_0.5_μm_thick_by_direct_absorption_percent": 2.6}, "ground_state": {"method": "r²SCAN", "program": "dft", "energy_above_hull_meV_per_atom": 24, "magnetic_order": "none"}, "notes_on_the_results": {"notes": ["Every transition is moved up by 0.34 eV, which makes the least direct gap 1.65 eV, as in HSE06. That is also its band gap.", "The transition across r²SCAN's least direct gap, at Γ, is forbidden or nearly so: its Kane energy 2|p|²/m is under 0.01 eV. The first transition at that point whose mean Kane energy is 1 eV or more lies 2.36 eV higher.", "Direct absorption that is under 1 per μm, but can still matter in a thick piece, begins at the least direct gap of 1.65 eV.", "The polarisations' onsets lie close together: their spread, from where one reaches 1 per μm to where all do, is 0.04 eV.", "Up to 9 eV, the mean ε₂, smoothed by 0.1 eV, has peaks of 5.8 at 3.9 eV and 7.4 at 4.7 eV.", "The mean index rises by 0.1604 from 656 to 486 nm, for an Abbe number of 9.1, which doesn't count, since the crystal absorbs at or near those wavelengths.", "Sunlight (AM1.5G) offers 24.0 mA/cm² above the band gap of 1.65 eV, of which a film 500 nm thick on a mirror, with no reflection at its front, absorbs 2.2. With only the radiative loss of a perfect absorber with that gap, a film's efficiency would be 2.6%."]}, "run_times": {"this_property": ["HSE06 single point with band energies (14 atoms, 5×5×5 k-mesh, bands at 2 k-points): 47 s on 16 vCPUs (Intel Xeon).", "r²SCAN single point with independent-particle optics (14 atoms, 5×5×5 k-mesh, 99 bands, k·p interpolation between the k-points): 48 s on 4 vCPUs (Intel Xeon).", "r²SCAN single point with independent-particle optics (14 atoms, 5×5×5 k-mesh, 1 k-point for the optics, 52 empty bands): 17 s on 4 vCPUs (Intel Xeon).", "Together these used 17 vCPU-minutes."]}}